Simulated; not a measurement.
{"formula": "MnIr3Al4", "space_group": "Pmmm", "property": "magnetic moments under pressure", "method": {"name": "r²SCAN, from cells of slightly less and more volume with the shape and atoms relaxed, at 0 K", "program": "dft", "known_error": "In our tests of r²SCAN on three strongly magnetic metals, the net moment's fall with pressure was within 12% of the measured one in two of them, but three times too small in YFe₂, and in 29 crystals whose d ln m/d ln V was 1 or more, another meta-GGA found no magnetic order in half, and typically differed by a factor of two in the rest."}, "notes": ["The values leave out spin–orbit coupling.", "The remaining notes are on the crystal's structure and ground state.", "r²SCAN can give a metal moments that are too large, or that the real one lacks, and can choose the wrong order."], "caution": "Some of these results are doubtful; see the notes after them.", "structure": {"cell": {"a": 2.989, "b": 4.235, "c": 8.507}, "sites": [["Mn", "1a", 0, 0, 0], ["Ir", "1c", 0, 0, 0.5], ["Ir", "2r", 0, 0.5, 0.2488], ["Al", "1f", 0.5, 0.5, 0], ["Al", "1h", 0.5, 0.5, 0.5], ["Al", "2s", 0.5, 0, 0.2508]], "relaxed_in": "r²SCAN", "starting_structure": "a calculated one from the Alexandria database"}, "values": {"log_moment_slope_with_log_volume": 1.71, "hydrostatic_bulk_modulus_GPa": 192}, "ground_state": {"method": "r²SCAN", "program": "dft", "energy_above_hull_meV_per_atom": 59, "magnetic_order": "ferromagnetic"}, "notes_on_the_results": {"notes": ["With 2% less and more volume (steps of 0.02 in ln V), and the shape and atoms relaxed, in the same magnetic order, the pressure changes by +3.95 and −3.71 GPa, which is a bulk modulus of 192 GPa. Each 1% of volume changes a by 0.32%, b by 0.33% and c by 0.36%.", "The integral of the spin density's size, which is 0.47 μB per atom, changes by −3.79% when squeezed and by +3.04% when stretched, so d ln m/d ln V is 1.71. The net moment changes by −0.155 and +0.120 μB per formula unit.", "Its elastic constants didn't settle whether the structure is mechanically stable, and these results are for it with its symmetry kept."]}, "run_times": {"this_property": ["r²SCAN relaxation in a fixed cell, 8 runs (8 atoms, 768 k-points, spin-polarised): from 15 s (2 steps) to 29 s (4 steps) on 16 vCPUs (AMD EPYC), summing to 2.8 min."]}}